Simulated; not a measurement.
{"formula": "MgHf2Ag", "space_group": "P4mm", "property": "orbital make-up of the electronic states", "method": {"name": "r²SCAN, with Löwdin's projections of the states", "program": "our DFT code", "known_error": "In our tests on 61 crystals, our DFT code and VASP agreed within 0.05 eV on a centre and 1 point on a share nine times in ten, but another choice of orbitals often changes a share by 10 to 60% of itself, and typically moves a centre by 0.1 eV, or by 0.3 for an early metal's d and 0.7 for a metal's p."}, "notes": ["Our DFT code projects the states on free atoms' orbitals, made orthogonal by Löwdin's method, and our own script averages over energy, so counts and shares are approximate.", "A shell's centre is the mean energy of the middle 80% of its filled states, over all its element's atoms, and its marks are the means around their 10% and 90% points. Its count includes its share of the bonds, so a formally empty shell has one too.", "Energies are from the Fermi level, and states are counted down to −12 eV, or −17 for Hf 5d. A shell may have gaps between its marks, so its centre is a mean and needn't be a level. Weight in a distant band can pull a mark far out, and the centre too.", "Densities of states are of both spins, and are converged to about 5%, except beside narrow peaks and in dips. Those at the Fermi level are averaged over about 0.1 eV, so beside a steep edge they take in its tail.", "These states are calculated without spin–orbit coupling, which would split Hf 5d."], "caution": "Some of these results are doubtful; see the notes after them.", "values": {"filled_shells": {"Hf 5d": {"electrons_per_atom": 3.1, "centre_eV": -1.79, "lower_mark_eV": -4.0, "upper_mark_eV": -0.7}, "Ag 4d": {"electrons_per_atom": 9.8, "centre_eV": -5.46, "lower_mark_eV": -6.0, "upper_mark_eV": -4.5}}, "states_at_the_fermi_level_per_eV_per_atom": 0.31, "mean_states_per_eV_per_atom_in_ranges_from_the_fermi_level": {"−1.5 to 0 eV": 0.67, "−0.3 to 0 eV": 0.3, "0 to 0.3 eV": 0.38, "0 to 1.5 eV": 0.73}, "shares_at_the_fermi_level_percent": {"Hf 5d": 58, "Ag 4d": 2, "the rest": 40}, "states_at_the_fermi_level_per_eV_per_atom_of_its_element": {"Hf 5d": 0.37, "Ag 4d": 0.027}}, "structure": {"cell": {"a": 3.176, "c": 8.177}, "sites": [["Mg", "1a", 0, 0, 0], ["Hf", "1a", 0, 0, 0.4558], ["Hf", "1b", 0.5, 0.5, 0.7077], ["Ag", "1b", 0.5, 0.5, 0.2128]], "relaxed_in": "r²SCAN", "starting_structure": "a calculated one from the Alexandria database"}, "ground_state": {"method": "r²SCAN", "program": "our DFT code", "energy_above_hull_meV_per_atom": 8, "magnetic_order": "none"}, "notes_on_the_results": {"notes": ["Within 1.5 eV of the Fermi level the density of states, per eV and atom and averaged over about 0.1 eV, is highest (1.41) at −1.10 eV. It stays above half of that from −1.33 to −0.78 eV. Within 1.5 eV of the Fermi level it is lowest (0.29) at −0.10 eV.", "The rest of the states lies in shells that aren't named, such as most elements' outer s, or in no orbital, as between the atoms. At the Fermi level it is so large that the named shells are a poor description. Most metals' empty p shells aren't projected on, so their neighbours' counts and shares take in part of that weight."]}, "run_times": {"this_property": ["Our DFT code, r²SCAN single point with density of states (4 atoms, 605 k-points, 3,528-point k-mesh for the density of states): 47 s on 4 vCPUs (AMD EPYC)."]}}